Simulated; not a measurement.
{"material": "amorphous Y₀.₆Zn₀.₄O₁.₃ on InAs", "family": "amorphous insulators on silicon, germanium and other cubic channels", "design": {"channel": "InAs", "host": "Y", "guest": "Zn", "share": 0.4, "nitrogen": 0}, "what": "one periodic stack of amorphous Y₀.₆Zn₀.₄O₁.₃ and InAs(001), with two interfaces", "formula": "In48Y42Zn28As40O103", "method": "A stack is periodic, with two abrupt interfaces on InAs(001), and has no native oxide, interlayer, hydrogen or fixed charge. Both of the channel's faces end in In. The insulator has just enough extra anions to take the electrons of the faces' cut bonds. The insulator was melted and quenched between the faces by the learned potential PET-MAD, with every mass set to 25 u, under restraints that keep the channel whole, its back bonds free of anions, the anions apart and the film unpolarised. Then r²SCAN relaxed it for up to about eight steps at one k-point, with the channel's inner planes held, and lined up the two sides by the potentials at their atoms. The insulator's edges are medians over 6 cells of the glass alone, which PET-MAD quenched and r²SCAN relaxed. They are from PBE0 with 1/ε∞ of exact exchange, in one snapshot of PET-MAD's zero-point and 300 K vibrations. The channel's edges are HSE06's at r²SCAN's lattice, with the valence edge raised as spin–orbit coupling raises r²SCAN's. The code is our DFT code, but for the channel's lattice and spin–orbit shift and the glass's ε∞, which are VASP's.", "check_against_measurements": {"summary": "This method failed its check, against internal photoemission from one group on 12 channels and photoemission from seven groups on silicon. Between channels, a change in the insulator's conduction edge over the channel's valence edge was 0.68 eV off (root mean square), where 0.5 was allowed and predicting no change gives 0.70. A change of insulator was 0.69 eV off for electrons, against 0.64, and 0.87 for holes, against 0.92. Without silica, both were about twice as far off as predicting no change. Against internal photoemission, the conduction edges of insulators other than silica lay 0.5 eV too low on silicon, on average, and 0.5 eV too high on germanium. Barriers for holes were 0.7 eV too high on average, and Al₂O₃'s and HfO₂'s on silicon 0.9 to 2.3 eV too high. Nine of the alloy channels weren't compared, SiGe among them. The channel's gap, which the barrier for electrons subtracts, is unchecked, as are the density, the permittivity and the bonds.", "properties": {}}, "caveats": ["The potential feels no long-range field, and it sets where the ions near the interface end up, and so the interface's dipole. Melting eight pairs again in r²SCAN moved their mean barriers by up to 0.7 eV, and the standard errors leave that out.", "A stack has a gap if r²SCAN gives it over 0.3 eV at its one k-point. The others are averaged in, and the mean is unsound if they are the majority.", "By our own rule, a cell is partly crystallised if its cations' strongest Bragg peak is over half a perfect crystal's. Glassy ones have 0.15 to 0.4 of it, and some lie between.", "The hybrid's gaps of these glasses can miss those of real films by about 2 eV either way. Silica's is 9.9 eV against a measured 8.9 (Afanas'ev and Stesmans, 2000)."], "this_stack": {"electron_barrier_ev": 2.53, "hole_barrier_ev": 2.002, "r2scan_gap_at_one_k_point_ev": 1.281}, "mean_of_all_stacks": {"electron_barrier_ev": 2.36, "hole_barrier_ev": 2.172, "percent_with_a_gap": 100.0}, "partly_crystallised": false, "strongest_bragg_peak_of_the_cations": 0.169, "mean_atom_of_the_channel_faces": {"bonds_to_insulator_anions": 2.188, "bonds_to_insulator_cations": 0.188, "bonds_along_the_face": 0.0, "share_with_under_four_bonds": 0.0}, "largest_force_left_ev_angstrom": 0.039, "quench_ps": 14.7, "structure_from_learned_potential": {"lattice_angstrom": [[12.219, 0.0, 0.0], [0.0, 12.219, 0.0], [0.0, 0.0, 34.217]], "sites_fractional": [["In", 0.0253, 0.033, 0.4441], ["In", 0.2356, 0.2643, 0.4517], ["In", 0.9943, 0.4986, 0.4417], ["In", 0.2477, 0.789, 0.4412], ["In", 0.4832, 0.9882, 0.4553], ["In", 0.8112, 0.2682, 0.4557], ["In", 0.5288, 0.5248, 0.4336], ["In", 0.7335, 0.7519, 0.4584], ["As", 0.1256, 0.3798, 0.3995], ["As", 0.3715, 0.1342, 0.4077], ["As", 0.1171, 0.8907, 0.396], ["As", 0.368, 0.6369, 0.4033], ["As", 0.6405, 0.3649, 0.401], ["As", 0.8785, 0.1332, 0.4016], ["As", 0.6215, 0.879, 0.4082], ["As", 0.8649, 0.6369, 0.4061], ["In", 0.0033, 0.2537, 0.3551], ["In", 0.259, 0.0127, 0.357], ["In", 0.9943, 0.7473, 0.3572], ["In", 0.2543, 0.5042, 0.3564], ["In", 0.4988, 0.2502, 0.3586], ["In", 0.7459, 0.9978, 0.3589], ["In", 0.5034, 0.7559, 0.3582], ["In", 0.7532, 0.5037, 0.3574], ["As", 0.125, 0.125, 0.3125], ["As", 0.375, 0.375, 0.3125], ["As", 0.125, 0.625, 0.3125], ["As", 0.375, 0.875, 0.3125], ["As", 0.625, 0.125, 0.3125], ["As", 0.875, 0.375, 0.3125], ["As", 0.625, 0.625, 0.3125], ["As", 0.875, 0.875, 0.3125], ["In", 0.0, 0.0, 0.2678], ["In", 0.25, 0.25, 0.2678], ["In", 0.0, 0.5, 0.2678], ["In", 0.25, 0.75, 0.2678], ["In", 0.5, 0.0, 0.2678], ["In", 0.75, 0.25, 0.2678], ["In", 0.5, 0.5, 0.2678], ["In", 0.75, 0.75, 0.2678], ["As", 0.125, 0.375, 0.2232], ["As", 0.375, 0.125, 0.2232], ["As", 0.125, 0.875, 0.2232], ["As", 0.375, 0.625, 0.2232], ["As", 0.625, 0.375, 0.2232], ["As", 0.875, 0.125, 0.2232], ["As", 0.625, 0.875, 0.2232], ["As", 0.875, 0.625, 0.2232], ["In", 0.0, 0.25, 0.1786], ["In", 0.25, 0.0, 0.1786], ["In", 0.0, 0.75, 0.1786], ["In", 0.25, 0.5, 0.1786], ["In", 0.5, 0.25, 0.1786], ["In", 0.75, 0.0, 0.1786], ["In", 0.5, 0.75, 0.1786], ["In", 0.75, 0.5, 0.1786], ["As", 0.125, 0.125, 0.1339], ["As", 0.375, 0.375, 0.1339], ["As", 0.125, 0.625, 0.1339], ["As", 0.375, 0.875, 0.1339], ["As", 0.625, 0.125, 0.1339], ["As", 0.875, 0.375, 0.1339], ["As", 0.625, 0.625, 0.1339], ["As", 0.875, 0.875, 0.1339], ["In", 0.0023, 0.996, 0.0896], ["In", 0.2495, 0.2537, 0.0909], ["In", 0.9959, 0.5011, 0.087], ["In", 0.2506, 0.7485, 0.0888], ["In", 0.5077, 0.9913, 0.0903], ["In", 0.7593, 0.2469, 0.0888], ["In", 0.4954, 0.5061, 0.0886], ["In", 0.7522, 0.7465, 0.087], ["As", 0.1312, 0.3754, 0.0425], ["As", 0.3761, 0.1209, 0.0511], ["As", 0.121, 0.8684, 0.0431], ["As", 0.3717, 0.6302, 0.0409], ["As", 0.6364, 0.3866, 0.0489], ["As", 0.8901, 0.1225, 0.0422], ["As", 0.6211, 0.8661, 0.0413], ["As", 0.8734, 0.6242, 0.0375], ["In", 0.054, 0.2126, 0.0011], ["In", 0.2621, 0.9916, 0.0061], ["In", 0.0169, 0.7357, 0.9938], ["In", 0.2323, 0.5182, 0.997], ["In", 0.5255, 0.2322, 0.0167], ["In", 0.7459, 0.0023, 0.0034], ["In", 0.4855, 0.758, 0.9912], ["In", 0.7216, 0.5169, 0.9942], ["Y", 0.9325, 0.4462, 0.803], ["O", 0.5381, 0.7086, 0.7944], ["O", 0.9477, 0.6573, 0.5672], ["Zn", 0.3935, 0.6423, 0.7714], ["O", 0.8062, 0.3862, 0.8557], ["Y", 0.1557, 0.1554, 0.9119], ["Y", 0.1618, 0.6829, 0.8246], ["Y", 0.115, 0.9494, 0.6113], ["Y", 0.5993, 0.1982, 0.6848], ["O", 0.6998, 0.78, 0.6175], ["Y", 0.3898, 0.5401, 0.6895], ["O", 0.507, 0.9234, 0.5161], ["O", 0.5565, 0.1903, 0.7483], ["O", 0.4993, 0.2918, 0.9616], ["Y", 0.426, 0.9525, 0.6393], ["Zn", 0.4547, 0.5142, 0.8388], ["Y", 0.0161, 0.2047, 0.6144], ["O", 0.6805, 0.0599, 0.651], ["O", 0.9155, 0.8461, 0.8633], ["O", 0.6844, 0.8465, 0.8623], ["O", 0.448, 0.9256, 0.8482], ["O", 0.6819, 0.9991, 0.5637], ["O", 0.5566, 0.869, 0.6777], ["O", 0.0085, 0.0676, 0.8889], ["Y", 0.2618, 0.8246, 0.7258], ["Zn", 0.2136, 0.4686, 0.6153], ["Y", 0.3452, 0.8349, 0.5312], ["O", 0.4708, 0.357, 0.6716], ["O", 0.8388, 0.2779, 0.7833], ["Zn", 0.4138, 0.0985, 0.737], ["O", 0.6269, 0.6476, 0.5585], ["Y", 0.4936, 0.3246, 0.6017], ["Zn", 0.8833, 0.0577, 0.9207], ["Zn", 0.8441, 0.0534, 0.6739], ["Y", 0.5317, 0.8358, 0.7412], ["O", 0.0499, 0.5748, 0.4914], ["O", 0.1697, 0.106, 0.9739], ["O", 0.7006, 0.4654, 0.7175], ["Y", 0.4227, 0.3168, 0.778], ["O", 0.0393, 0.311, 0.8324], ["Zn", 0.5522, 0.8125, 0.8365], ["O", 0.9856, 0.3153, 0.5595], ["O", 0.17, 0.1594, 0.6549], ["Zn", 0.6121, 0.451, 0.6713], ["O", 0.2476, 0.4346, 0.6969], ["O", 0.6288, 0.2254, 0.5711], ["O", 0.6669, 0.3245, 0.6405], ["O", 0.9265, 0.2994, 0.6591], ["O", 0.8339, 0.8912, 0.685], ["Zn", 0.0968, 0.0713, 0.6929], ["O", 0.4597, 0.8165, 0.5888], ["Y", 0.6304, 0.5003, 0.5214], ["O", 0.1871, 0.895, 0.5541], ["Y", 0.0824, 0.8935, 0.8825], ["Y", 0.6287, 0.1933, 0.9314], ["Y", 0.6229, 0.833, 0.5548], ["Zn", 0.7711, 0.838, 0.7323], ["Zn", 0.6551, 0.3324, 0.8439], ["O", 0.2551, 0.3903, 0.4929], ["O", 0.3004, 0.3292, 0.6126], ["Zn", 0.5888, 0.6305, 0.9199], ["Y", 0.151, 0.253, 0.7752], ["O", 0.5222, 0.0607, 0.9124], ["Y", 0.781, 0.6335, 0.5923], ["O", 0.4096, 0.7158, 0.7156], ["Y", 0.998, 0.8007, 0.6898], ["O", 0.1459, 0.5335, 0.5657], ["O", 0.7746, 0.1535, 0.7113], ["Zn", 0.5653, 0.2807, 0.4705], ["O", 0.982, 0.7707, 0.9348], ["Zn", 0.7121, 0.1182, 0.602], ["O", 0.5397, 0.5819, 0.6502], ["O", 0.0296, 0.1454, 0.7375], ["Y", 0.4148, 0.3683, 0.9164], ["O", 0.3108, 0.498, 0.9443], ["Y", 0.4557, 0.6309, 0.5901], ["O", 0.0516, 0.591, 0.7857], ["Y", 0.2958, 0.9893, 0.8166], ["O", 0.794, 0.5418, 0.6444], ["Y", 0.3332, 0.638, 0.9073], ["Zn", 0.3901, 0.3725, 0.5216], ["O", 0.8647, 0.1628, 0.5041], ["O", 0.3382, 0.9054, 0.4693], ["O", 0.4007, 0.1431, 0.8113], ["O", 0.127, 0.8751, 0.8208], ["O", 0.4384, 0.1124, 0.6777], ["O", 0.5454, 0.1331, 0.4808], ["Zn", 0.9233, 0.6695, 0.7688], ["Y", 0.032, 0.9885, 0.778], ["O", 0.2698, 0.3616, 0.8048], ["O", 0.1599, 0.6949, 0.7012], ["O", 0.0725, 0.5519, 0.8695], ["O", 0.542, 0.2768, 0.8805], ["Zn", 0.0127, 0.2428, 0.5095], ["Y", 0.8028, 0.8869, 0.8173], ["O", 0.1028, 0.9253, 0.7212], ["O", 0.3837, 0.9488, 0.7532], ["O", 0.8075, 0.5736, 0.7884], ["Y", 0.5232, 0.0953, 0.5434], ["O", 0.1953, 0.7461, 0.8892], ["O", 0.6876, 0.1692, 0.8324], ["Zn", 0.0469, 0.6262, 0.6105], ["O", 0.0073, 0.9526, 0.4968], ["Zn", 0.8128, 0.3889, 0.6442], ["Zn", 0.6038, 0.7178, 0.6655], ["Y", 0.3024, 0.2675, 0.6759], ["Y", 0.8081, 0.7996, 0.9098], ["O", 0.9723, 0.9145, 0.572], ["O", 0.77, 0.4165, 0.9463], ["O", 0.3714, 0.8956, 0.9757], ["Y", 0.9788, 0.4885, 0.5407], ["O", 0.5611, 0.4279, 0.8123], ["O", 0.3988, 0.0606, 0.5907], ["O", 0.3678, 0.6572, 0.5353], ["O", 0.2687, 0.882, 0.6551], ["Y", 0.6383, 0.5546, 0.7685], ["O", 0.7926, 0.4719, 0.5557], ["Y", 0.7199, 0.1262, 0.7712], ["O", 0.2458, 0.0027, 0.889], ["Y", 0.1804, 0.411, 0.8565], ["Y", 0.0929, 0.5252, 0.7086], ["O", 0.7424, 0.634, 0.9053], ["O", 0.6782, 0.7068, 0.7205], ["Zn", 0.7792, 0.4916, 0.894], ["O", 0.1404, 0.1164, 0.574], ["Y", 0.881, 0.2048, 0.844], ["O", 0.9865, 0.0391, 0.6498], ["Y", 0.2283, 0.5683, 0.5114], ["O", 0.9365, 0.3721, 0.4796], ["O", 0.7746, 0.8286, 0.511], ["O", 0.3063, 0.5639, 0.8478], ["O", 0.4674, 0.7523, 0.9258], ["O", 0.4948, 0.4198, 0.4817], ["Zn", 0.7916, 0.5878, 0.6992], ["O", 0.0785, 0.5105, 0.6444], ["O", 0.1583, 0.0923, 0.8016], ["O", 0.8028, 0.9525, 0.9482], ["O", 0.1921, 0.7438, 0.4961], ["Y", 0.404, 0.9305, 0.9133], ["O", 0.649, 0.1358, 0.9909], ["O", 0.0263, 0.3881, 0.7479], ["Y", 0.9111, 0.2704, 0.7231], ["Zn", 0.2263, 0.7264, 0.6471], ["O", 0.2576, 0.2956, 0.8966], ["O", 0.2821, 0.7421, 0.7837], ["O", 0.8048, 0.1915, 0.908], ["Zn", 0.7005, 0.9042, 0.6502], ["O", 0.7011, 0.3344, 0.4961], ["O", 0.8735, 0.049, 0.8059], ["O", 0.6769, 0.9347, 0.7674], ["O", 0.4078, 0.2399, 0.5486], ["O", 0.4891, 0.53, 0.894], ["O", 0.0743, 0.7749, 0.6306], ["O", 0.6377, 0.6124, 0.4702], ["O", 0.9344, 0.6427, 0.71], ["O", 0.3071, 0.2233, 0.7394], ["Y", 0.0397, 0.794, 0.5312], ["Y", 0.5275, 0.1061, 0.8505], ["Zn", 0.073, 0.6445, 0.914], ["O", 0.6057, 0.6305, 0.9764], ["Zn", 0.8779, 0.3111, 0.9379], ["Zn", 0.2874, 0.1798, 0.583], ["O", 0.8604, 0.1428, 0.5853], ["O", 0.4906, 0.4604, 0.5636], ["O", 0.1195, 0.1523, 0.4806], ["O", 0.9046, 0.8279, 0.7663], ["Y", 0.8533, 0.0008, 0.5381], ["O", 0.0185, 0.2589, 0.944], ["Y", 0.7955, 0.284, 0.5496], ["O", 0.3116, 0.6024, 0.6311], ["O", 0.1234, 0.622, 0.9686], ["O", 0.4493, 0.5055, 0.7517], ["Zn", 0.1275, 0.0321, 0.5267]]}, "structure_after_r2scan": {"lattice_angstrom": [[12.219, 0.0, 0.0], [0.0, 12.219, 0.0], [0.0, 0.0, 34.217]], "sites_fractional": [["In", 0.0229, 0.0238, 0.4441], ["In", 0.2326, 0.2513, 0.4521], ["In", 0.9906, 0.4894, 0.4423], ["In", 0.246, 0.7823, 0.4406], ["In", 0.4806, 0.9699, 0.4558], ["In", 0.8098, 0.256, 0.4567], ["In", 0.5242, 0.5103, 0.4342], ["In", 0.7289, 0.7356, 0.4578], ["As", 0.1262, 0.3744, 0.4004], ["As", 0.3721, 0.1267, 0.4085], ["As", 0.1168, 0.8859, 0.3952], ["As", 0.369, 0.6304, 0.4036], ["As", 0.6412, 0.3584, 0.4005], ["As", 0.8772, 0.1263, 0.4014], ["As", 0.6212, 0.8695, 0.4078], ["As", 0.8642, 0.6296, 0.4059], ["In", 0.001, 0.251, 0.3559], ["In", 0.2579, 0.0109, 0.3573], ["In", 0.9922, 0.7441, 0.3574], ["In", 0.2519, 0.5011, 0.3568], ["In", 0.4956, 0.2469, 0.3591], ["In", 0.743, 0.9944, 0.3592], ["In", 0.501, 0.7514, 0.3582], ["In", 0.7501, 0.4997, 0.3573], ["As", 0.125, 0.125, 0.3125], ["As", 0.375, 0.375, 0.3125], ["As", 0.125, 0.625, 0.3125], ["As", 0.375, 0.875, 0.3125], ["As", 0.625, 0.125, 0.3125], ["As", 0.875, 0.375, 0.3125], ["As", 0.625, 0.625, 0.3125], ["As", 0.875, 0.875, 0.3125], ["In", 0.0, 0.0, 0.2678], ["In", 0.25, 0.25, 0.2678], ["In", 0.0, 0.5, 0.2678], ["In", 0.25, 0.75, 0.2678], ["In", 0.5, 0.0, 0.2678], ["In", 0.75, 0.25, 0.2678], ["In", 0.5, 0.5, 0.2678], ["In", 0.75, 0.75, 0.2678], ["As", 0.125, 0.375, 0.2232], ["As", 0.375, 0.125, 0.2232], ["As", 0.125, 0.875, 0.2232], ["As", 0.375, 0.625, 0.2232], ["As", 0.625, 0.375, 0.2232], ["As", 0.875, 0.125, 0.2232], ["As", 0.625, 0.875, 0.2232], ["As", 0.875, 0.625, 0.2232], ["In", 0.0, 0.25, 0.1786], ["In", 0.25, 0.0, 0.1786], ["In", 0.0, 0.75, 0.1786], ["In", 0.25, 0.5, 0.1786], ["In", 0.5, 0.25, 0.1786], ["In", 0.75, 0.0, 0.1786], ["In", 0.5, 0.75, 0.1786], ["In", 0.75, 0.5, 0.1786], ["As", 0.125, 0.125, 0.1339], ["As", 0.375, 0.375, 0.1339], ["As", 0.125, 0.625, 0.1339], ["As", 0.375, 0.875, 0.1339], ["As", 0.625, 0.125, 0.1339], ["As", 0.875, 0.375, 0.1339], ["As", 0.625, 0.625, 0.1339], ["As", 0.875, 0.875, 0.1339], ["In", 0.0027, 0.9964, 0.0895], ["In", 0.2495, 0.2522, 0.0905], ["In", 0.9977, 0.4983, 0.0867], ["In", 0.2517, 0.7482, 0.0884], ["In", 0.5086, 0.9893, 0.0897], ["In", 0.7599, 0.2461, 0.0881], ["In", 0.4986, 0.5033, 0.0887], ["In", 0.752, 0.7452, 0.0868], ["As", 0.1287, 0.3694, 0.0418], ["As", 0.3751, 0.1182, 0.051], ["As", 0.1247, 0.8725, 0.0437], ["As", 0.3751, 0.6272, 0.0424], ["As", 0.6382, 0.3861, 0.0476], ["As", 0.8894, 0.12, 0.0417], ["As", 0.6157, 0.8572, 0.0414], ["As", 0.8726, 0.6204, 0.0384], ["In", 0.0522, 0.2066, 0.9988], ["In", 0.2649, 0.9922, 0.0038], ["In", 0.0196, 0.7343, 0.9979], ["In", 0.2384, 0.5118, 0.9991], ["In", 0.5267, 0.229, 0.0174], ["In", 0.7454, 0.9928, 0.0055], ["In", 0.479, 0.7495, 0.9886], ["In", 0.723, 0.5161, 0.9924], ["Y", 0.9161, 0.4156, 0.8014], ["O", 0.5335, 0.6861, 0.7949], ["O", 0.9411, 0.6356, 0.5665], ["Zn", 0.3856, 0.6176, 0.7732], ["O", 0.8001, 0.3653, 0.856], ["Y", 0.147, 0.1529, 0.9082], ["Y", 0.1645, 0.6765, 0.8278], ["Y", 0.099, 0.9177, 0.6096], ["Y", 0.6005, 0.1746, 0.6835], ["O", 0.6943, 0.7578, 0.6174], ["Y", 0.3863, 0.5167, 0.6897], ["O", 0.5057, 0.8987, 0.5149], ["O", 0.5538, 0.1641, 0.7463], ["O", 0.4918, 0.2659, 0.9608], ["Y", 0.4201, 0.9264, 0.6373], ["Zn", 0.4603, 0.4965, 0.8377], ["Y", 0.0142, 0.1839, 0.6143], ["O", 0.6818, 0.0349, 0.6509], ["O", 0.9128, 0.8278, 0.8652], ["O", 0.6804, 0.8344, 0.8623], ["O", 0.4383, 0.9024, 0.846], ["O", 0.6784, 0.9767, 0.5618], ["O", 0.5504, 0.8462, 0.6775], ["O", 0.9968, 0.06, 0.8869], ["Y", 0.2595, 0.8011, 0.7241], ["Zn", 0.2124, 0.4433, 0.612], ["Y", 0.3409, 0.8183, 0.5322], ["O", 0.4676, 0.3373, 0.6703], ["O", 0.837, 0.2506, 0.783], ["Zn", 0.4132, 0.0743, 0.7325], ["O", 0.6233, 0.6256, 0.5589], ["Y", 0.4916, 0.3028, 0.6016], ["Zn", 0.8782, 0.0453, 0.9223], ["Zn", 0.8423, 0.0274, 0.6738], ["Y", 0.5278, 0.8114, 0.7413], ["O", 0.0411, 0.5688, 0.4924], ["O", 0.1682, 0.1021, 0.9709], ["O", 0.6973, 0.4393, 0.718], ["Y", 0.4215, 0.291, 0.778], ["O", 0.0324, 0.2974, 0.8338], ["Zn", 0.5488, 0.7915, 0.837], ["O", 0.9816, 0.2961, 0.5597], ["O", 0.1615, 0.1468, 0.656], ["Zn", 0.6094, 0.4297, 0.6713], ["O", 0.2446, 0.4087, 0.6964], ["O", 0.6242, 0.2, 0.572], ["O", 0.6652, 0.3047, 0.6399], ["O", 0.9231, 0.2792, 0.6586], ["O", 0.8332, 0.8654, 0.6858], ["Zn", 0.0932, 0.0474, 0.6915], ["O", 0.4571, 0.7944, 0.5883], ["Y", 0.628, 0.4813, 0.5213], ["O", 0.1769, 0.8671, 0.5536], ["Y", 0.0799, 0.89, 0.8814], ["Y", 0.6132, 0.1574, 0.9321], ["Y", 0.6206, 0.8096, 0.5543], ["Zn", 0.7694, 0.811, 0.7333], ["Zn", 0.6494, 0.3057, 0.8457], ["O", 0.2532, 0.3758, 0.4934], ["O", 0.2983, 0.3044, 0.6109], ["Zn", 0.5786, 0.6168, 0.9189], ["Y", 0.1487, 0.2356, 0.772], ["O", 0.5066, 0.029, 0.9114], ["Y", 0.7773, 0.6119, 0.5934], ["O", 0.4073, 0.6918, 0.716], ["Y", 0.9942, 0.7711, 0.6931], ["O", 0.1422, 0.5161, 0.5642], ["O", 0.7725, 0.1291, 0.7112], ["Zn", 0.5603, 0.2613, 0.4725], ["O", 0.9799, 0.7627, 0.9383], ["Zn", 0.7111, 0.0894, 0.6013], ["O", 0.535, 0.5594, 0.6497], ["O", 0.025, 0.1229, 0.736], ["Y", 0.4108, 0.349, 0.9162], ["O", 0.3196, 0.4807, 0.9484], ["Y", 0.4514, 0.6096, 0.5899], ["O", 0.0395, 0.5632, 0.8039], ["Y", 0.2916, 0.978, 0.8144], ["O", 0.7935, 0.5243, 0.6464], ["Y", 0.3198, 0.6111, 0.905], ["Zn", 0.3873, 0.3551, 0.5227], ["O", 0.863, 0.1466, 0.5035], ["O", 0.3304, 0.8998, 0.4707], ["O", 0.3996, 0.1245, 0.8122], ["O", 0.1228, 0.8622, 0.8206], ["O", 0.4378, 0.0925, 0.6732], ["O", 0.5468, 0.1126, 0.4809], ["Zn", 0.9275, 0.6411, 0.7736], ["Y", 0.0285, 0.9702, 0.7766], ["O", 0.2665, 0.3407, 0.8022], ["O", 0.157, 0.6657, 0.7011], ["O", 0.1368, 0.5554, 0.8841], ["O", 0.5366, 0.2484, 0.8814], ["Zn", 0.0096, 0.2237, 0.5102], ["Y", 0.8027, 0.8627, 0.8175], ["O", 0.0994, 0.9007, 0.7206], ["O", 0.3803, 0.9275, 0.7513], ["O", 0.8, 0.5503, 0.7875], ["Y", 0.5195, 0.0714, 0.5429], ["O", 0.2146, 0.762, 0.8911], ["O", 0.685, 0.1445, 0.8321], ["Zn", 0.0467, 0.6043, 0.608], ["O", 0.0043, 0.935, 0.4952], ["Zn", 0.8101, 0.3709, 0.6441], ["Zn", 0.5992, 0.6943, 0.6657], ["Y", 0.3014, 0.2447, 0.6748], ["Y", 0.8025, 0.785, 0.9109], ["O", 0.9629, 0.8859, 0.5696], ["O", 0.7752, 0.4169, 0.9461], ["O", 0.3655, 0.8857, 0.9743], ["Y", 0.9727, 0.4682, 0.54], ["O", 0.5602, 0.4015, 0.8119], ["O", 0.3875, 0.0262, 0.586], ["O", 0.3621, 0.6395, 0.5354], ["O", 0.2651, 0.8546, 0.6545], ["Y", 0.631, 0.531, 0.7681], ["O", 0.7882, 0.4502, 0.5566], ["Y", 0.7166, 0.1006, 0.7709], ["O", 0.2343, 0.0012, 0.8857], ["Y", 0.1747, 0.4034, 0.8513], ["Y", 0.0882, 0.4943, 0.7026], ["O", 0.7327, 0.6215, 0.9025], ["O", 0.674, 0.6826, 0.7203], ["Zn", 0.7695, 0.4777, 0.8921], ["O", 0.1353, 0.0917, 0.5736], ["Y", 0.8755, 0.1801, 0.8447], ["O", 0.9831, 0.0167, 0.6484], ["Y", 0.2244, 0.5529, 0.5102], ["O", 0.9347, 0.361, 0.4799], ["O", 0.7737, 0.8088, 0.5101], ["O", 0.3154, 0.5545, 0.8418], ["O", 0.4537, 0.7301, 0.9252], ["O", 0.4913, 0.4017, 0.4812], ["Zn", 0.791, 0.5629, 0.7021], ["O", 0.0742, 0.4816, 0.64], ["O", 0.1518, 0.0781, 0.8], ["O", 0.7972, 0.9396, 0.9497], ["O", 0.1908, 0.7275, 0.4939], ["Y", 0.3776, 0.9006, 0.9095], ["O", 0.646, 0.1244, 0.9934], ["O", 0.0205, 0.369, 0.7467], ["Y", 0.9068, 0.2469, 0.7219], ["Zn", 0.2204, 0.6999, 0.6469], ["O", 0.2496, 0.2927, 0.8932], ["O", 0.2716, 0.72, 0.7815], ["O", 0.7911, 0.1731, 0.9093], ["Zn", 0.6972, 0.8784, 0.652], ["O", 0.6972, 0.3147, 0.4973], ["O", 0.8708, 0.0246, 0.8055], ["O", 0.6758, 0.9089, 0.7676], ["O", 0.4056, 0.2176, 0.5475], ["O", 0.485, 0.5077, 0.8935], ["O", 0.0651, 0.7484, 0.6325], ["O", 0.6345, 0.5964, 0.4705], ["O", 0.9364, 0.6115, 0.7146], ["O", 0.3063, 0.198, 0.7382], ["Y", 0.031, 0.7678, 0.5268], ["Y", 0.5249, 0.0766, 0.8505], ["Zn", 0.0809, 0.6518, 0.9208], ["O", 0.6092, 0.6316, 0.9749], ["Zn", 0.8635, 0.2953, 0.9362], ["Zn", 0.2837, 0.1546, 0.5804], ["O", 0.8589, 0.1193, 0.5843], ["O", 0.488, 0.4393, 0.5633], ["O", 0.1167, 0.139, 0.4802], ["O", 0.9051, 0.8, 0.7667], ["Y", 0.849, 0.9799, 0.5362], ["O", 0.0074, 0.2454, 0.9424], ["Y", 0.7899, 0.2623, 0.5511], ["O", 0.3068, 0.5768, 0.6305], ["O", 0.135, 0.6275, 0.9744], ["O", 0.4457, 0.4824, 0.7514], ["Zn", 0.1218, 0.0069, 0.5269]]}, "definitions": "The barrier for holes is the channel's valence edge less the insulator's, and that for electrons is the insulator's conduction edge less the channel's. By our own rule, the glass's valence edge passes over one filled level for every 20 anions, which in oxides usually puts it 0.2 to 0.7 eV under the highest, and with nitrogen can put it further. Its conduction edge passes over up to as many empty levels that are spread over fewer than ten atoms.", "run_times": ["r²SCAN and HSE06 on the channel's crystal in our DFT code (8 atoms): 52 s on 16 vCPUs (AMD EPYC).", "melt, quench and vibrations of the glass with PET-MAD, 6 runs (108 atoms): 1,004 to 2,085 s each on 4 vCPUs (AMD EPYC, Intel Xeon).", "r²SCAN relaxation of the glass in our DFT code, 6 runs (108 atoms): 96 to 757 s each on 16 vCPUs (AMD EPYC, Intel Xeon).", "levels of the glass in our DFT code, once with HSE06 and twice with dielectric-dependent PBE0, 6 runs (108 atoms): 250 to 491 s each on 16 vCPUs (AMD EPYC, Intel Xeon).", "melt and quench of the insulator on the channel with PET-MAD, 10 runs (261 atoms): 808 to 1,830 s each on 16 vCPUs (AMD EPYC, Intel Xeon).", "r²SCAN relaxation of the stack in our DFT code, 10 runs (261 atoms): 241 to 1,150 s each on 16 vCPUs (AMD EPYC, Intel Xeon)."]}